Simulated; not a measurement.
{"formula": "Ag3Au2In", "space_group": "C2/c", "property": "relaxed structure and formation energy", "method": {"name": "r²SCAN", "program": "dft", "known_error": "On alloys and other crystals with few anions or none in our tests, it missed measured formation enthalpies by 0.05 eV per atom and volumes by 1.5% on average. Its competing phases and elements may have used any of our builds. Put on one zero, their energies agreed within 0.13 meV per atom in nine of ten, but about one magnetic run in fifty ended in another state."}, "notes": ["A learned potential took the relaxation's first steps, and DFT finished it. No distortion of lower symmetry was looked for, except any that an order of spins or orbitals brings, so the crystal may be unstable against one.", "The values with spin–orbit coupling rest on a further run, with no atom moved. All the others leave it out.", "The hull is built from a list of measured and predicted phases of these elements, in the same method. Most of those were relaxed by a learned potential and then loosely by DFT, which in a few left the potential's cell as it was.", "In our tests the cohesive energies of 22 transition metals missed by 0.4 eV per atom on average, and a compound carries its elements' errors in proportion.", "The states at the Fermi level are averaged over about 0.1 eV.", "A label such as Ag1 counts that element's sites, in the structure's order.", "The formation energy is relative to fcc Ag, fcc Au and tetragonal In.", "Our list of phases has no other structure of this formula, so none was compared."], "values": {"formation_energy_eV_per_atom": -0.038, "energy_above_hull_meV_per_atom": 95, "cohesive_energy_eV_per_atom": 3.01, "band_gap_eV": 0.0, "states_at_fermi_level_per_eV_per_atom": 0.3, "unenhanced_sommerfeld_coefficient_mJ_per_K2_per_mol_of_atoms": 0.71, "density_g_per_cm3": 12.65, "volume_Å3_per_atom": 18.21, "magnetic_order": "none", "formation_energy_with_spin_orbit_eV_per_atom": -0.038, "band_gap_with_spin_orbit_eV": 0.0, "states_at_fermi_level_with_spin_orbit_per_eV_per_atom": 0.31, "dimensions_of_bonding": 3, "is_polar": false, "nearest_neighbours_Å": {"Ag–Ag": 2.7, "Ag–In": 2.73, "Au–Au": 2.83}, "neighbours": {"Ag1": "4 Ag (2 at 2.70 and 2 at 2.79 Å), 1 In at 2.73 Å and 6 Au (2 at 3.02, 2 at 3.07 and 2 at 3.11 Å)", "Ag2": "3 Ag (1 at 2.70, 1 at 2.71 and 1 at 2.79 Å), 2 In at 2.76 and 2.88 Å and 6 Au at 2.98 to 3.17 Å", "Au": "2 Au at 2.83 and 2.84 Å, 9 Ag at 2.98 to 3.17 Å and 3 In (1 at 3.00, 1 at 3.07 and 1 at 3.16 Å)", "In": "5 Ag (1 at 2.73, 2 at 2.76 and 2 at 2.88 Å) and 6 Au (2 at 3.00, 2 at 3.07 and 2 at 3.16 Å)"}, "shortest_distances_of_other_pairs_Å": {"In–In": 3.89}, "lowest_mixture_of_other_formulas": [{"formula": "Ag3Au", "space_group": "Pm-3m", "share_of_atoms": 0.667, "formation_energy_eV_per_atom": -0.059, "structure_is_from": "the Materials Project"}, {"formula": "AuIn", "space_group": "Cmcm", "share_of_atoms": 0.333, "formation_energy_eV_per_atom": -0.28, "structure_is_from": "our own calculations"}], "energy_above_that_mixture_meV_per_atom": 95}, "structure": {"cell": {"a": 7.337, "b": 8.145, "c": 7.431, "beta": 100.28}, "sites": [["Ag", "4e", 0, 0.0931, 0.25], ["Ag", "8f", 0.2368, 0.084, 0.9947], ["Au", "8f", 0.1277, 0.2472, 0.6278], ["In", "4e", 0, 0.4286, 0.25]], "relaxed_in": "r²SCAN", "before_relaxation": {"source": "a calculated one from the Alexandria database", "space_group": "C2/c", "cell": {"a": 7.692, "b": 8.174, "c": 7.286, "beta": 99.81}, "sites": [["Ag", "4e", 0, 0.0836, 0.25], ["Ag", "8f", 0.2417, 0.0826, 0.9989], ["Au", "8f", 0.1241, 0.2503, 0.6242], ["In", "4e", 0, 0.4217, 0.25]]}}, "notes_on_the_results": {"notes": ["No lower state came from starting with parallel spins."]}, "run_times": {"relaxation_and_ground_state": ["The learned potential PET-MAD, first guess at the structure, which DFT may not use (12 atoms): 16 s on 4 vCPUs (Intel Xeon).", "r²SCAN single point, 2 runs (12 atoms): 10 s (45 k-points, spin-polarised) and 11 s (192 k-points, light settings) on 4 vCPUs (AMD EPYC).", "r²SCAN single point, 3 runs (12 atoms): from 12 s (192 k-points, spin-polarised, light settings) to 16 s (432 k-points) on 16 vCPUs (Intel Xeon), summing to 41 s.", "r²SCAN relaxation (12 atoms, 192 k-points, 5 steps): 12 s on 16 vCPUs (AMD EPYC).", "r²SCAN single point with band energies (12 atoms, 245 k-points, bands at 297 k-points): 32 s on 16 vCPUs (Intel Xeon).", "r²SCAN single point with density of states (12 atoms, 96 k-points, 768-point k-mesh for the density of states): 24 s on 16 vCPUs (Intel Xeon).", "r²SCAN+SOC single point with density of states (12 atoms, 96 k-points, 768-point k-mesh for the density of states): 61 s on 16 vCPUs (Intel Xeon).", "Together these used 48 vCPU-minutes."]}}